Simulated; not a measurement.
{"formula": "CaMg3Ta2N6", "space_group": "C2/m", "property": "elastic stiffness", "method": {"name": "r²SCAN, from the stresses under small strains with the atoms relaxed, at 0 K", "program": "dft", "known_error": "In our tests of r²SCAN on semiconductors and insulators without moments, the bulk modulus was typically 6% from the measured one (167 crystals), and the shear modulus 4%, mostly too high (57)."}, "notes": ["The values leave out spin–orbit coupling.", "The remaining notes are on the crystal's structure and ground state.", "The gap in r²SCAN is typically 20 to 30% too narrow, by our tests."], "caution": "Some of these results are doubtful; see the notes after them.", "values": {"bulk_modulus_GPa": null, "shear_modulus_GPa": null, "young_modulus_GPa": null, "poisson_ratio": null, "elastically_stable": null, "elastic_constants_GPa": null, "density_g_per_cm3": 6.86}, "structure": {"cell": {"a": 14.153, "b": 3.116, "c": 6.251, "beta": 101.04}, "sites": [["Ca", "2a", 0, 0, 0], ["Mg", "2c", 0, 0, 0.5], ["Mg", "4i", 0.3265, 0, 0.1623], ["Ta", "4i", 0.342, 0, 0.663], ["N", "4i", 0.1722, 0, 0.1103], ["N", "4i", 0.1721, 0, 0.5753], ["N", "4i", 0.4805, 0, 0.7207]], "relaxed_in": "r²SCAN", "starting_structure": "a calculated one from the Alexandria database"}, "ground_state": {"method": "r²SCAN", "program": "dft", "energy_above_hull_meV_per_atom": 81, "magnetic_order": "none"}, "notes_on_the_results": {"notes": ["Two cells with opposite strains lie on average 0.88 meV per atom lower than they would if their stress were linear in the strain, so the stresses give no reliable elastic constants. That happens where the structure is a shallow saddle at 0 K, so that a small strain of either sign tips its atoms off their places.", "A linear fit to the stresses all the same gives, in GPa, C₁₁ = 133, C₁₂ = 97.5, C₁₃ = 112, C₂₂ = 436, C₂₃ = 51.0, C₃₃ = 359, C₄₄ = 86.7, C₅₅ = 130, C₆₆ = 66.5, C₁₅ = −53.7, C₂₅ = 8.5, C₃₅ = 23.9, C₄₆ = −25.8 (atoms relaxed under strains of about 1%, x along a and y in the plane of a and b). Hill's mean of those gives a bulk modulus of 136 GPa and a shear modulus of 78.3 GPa. These numbers may be far off, and don't count as results."]}, "run_times": {"this_property": ["r²SCAN relaxation in a fixed cell for the elastic constants, 9 runs (12 atoms, 144 k-points): from 9 s (3 steps) to 47 s (7 steps) on 16 vCPUs, summing to 2.6 min."]}}